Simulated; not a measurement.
{"formula": "LaSe", "space_group": "Fm-3m", "property": "surface energy and work function", "of": {"face": "(1 1 0)", "termination": "half a plane of LaSe, with LaSe at 2.15 Å beneath it as cut"}, "method": {"name": "r²SCAN+rVV10 on a slab", "program": "dft", "known_error": "In our r²SCAN tests, work functions were 0.2 eV too low on average and up to 0.7 (37 faces of 16 crystals), and five elements' mean surface energies within 21% of measurement; compounds' are untested."}, "notes": ["The surface stress is rough: in our test on one face of a metal, it went from 0.8 to 1.9 N/m with the mesh and the thickness.", "The cut leaves half of one plane on each side, and a face that ends in a whole plane can have very different values.", "The cut breaks 15.3 La–Se (3.04 Å) bonds per nm², for the two new faces together.", "The slab is bare and stoichiometric. A learned potential (PET-OMat) chose its cut and starting positions, from which r²SCAN+rVV10 relaxed it. A reconstruction may have been missed, and no other thickness was tried."], "values": {"surface_energy_J_per_m2": 1.04, "work_function_eV": 2.34, "tensile_surface_stress_averaged_over_directions_N_per_m": 0.8, "outer_atoms_move_out_from_slab_middle_A": {"La": -0.33, "Se": 0.1}}, "structure": {"cell": {"a": 6.08}, "sites": [["La", "4a", 0, 0, 0], ["Se", "4b", 0.5, 0.5, 0.5]], "relaxed_in": "r²SCAN+rVV10", "starting_structure": "a measured one from the Crystallography Open Database", "slab": {"atoms": 28, "thickness_A": 15.0, "surface_cell": {"a": 6.08, "b": 8.6, "gamma": 90.0}}}, "ground_state": {"method": "r²SCAN+rVV10", "program": "dft", "energy_above_hull_meV_per_atom": 0, "magnetic_order": "none"}, "notes_on_the_results": {"notes": ["Another cut of this face gives 1.13 J/m²."]}, "run_times": {"this_property": ["The learned potential PET-OMat, first guess at the structure, which DFT may not use (2 atoms): 10 s on 4 vCPUs (AMD EPYC).", "The learned potential PET-OMat, screening and relaxations of candidate slabs, 3 runs (at most 112 atoms): from 25 s (1 face) to 54 s (8 faces) on 16 vCPUs (AMD EPYC), summing to 1.8 min.", "r²SCAN+rVV10 relaxation in a fixed cell, 5 runs (cell with vacuum): from 12 s (10 atoms, 81 k-points, 4 steps) to 48 s (28 atoms, 30 k-points, 5 steps) on 16 vCPUs (AMD EPYC), summing to 2.0 min.", "r²SCAN+rVV10 single point, 7 runs: from 16 s (2 atoms, 3,211 k-points) to 65 s (4 atoms, 1,976 k-points) on 4 vCPUs (AMD EPYC), summing to 4.2 min.", "r²SCAN+rVV10 single point, 3 runs (cell with vacuum): from 18 s (14 atoms, 117 k-points) to 43 s (28 atoms, 63 k-points) on 16 vCPUs (AMD EPYC), summing to 89 s.", "Together these used 1.7 vCPU-hours.", "These runs were for 5 cuts of its faces together."]}}